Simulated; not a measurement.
{"formula": "HfAg2", "space_group": "I4/mmm", "property": "Bader charges", "method": {"name": "r²SCAN, with Bader's analysis of the density", "program": "our DFT code", "known_error": "In our tests on over 100 crystals, our DFT code's and VASP's mean charges of an element differed by 0.01 e in the median, and by about 0.3 e at most, in perchlorates, where our DFT code's match a calculation with all the electrons."}, "notes": ["A Bader charge is not an oxidation state: in a salt it's usually smaller, and in an alloy it also counts how the atoms share the space.", "Our own script averages the atoms' charges, and gives any maximum of the density on a bond between two like atoms of a non-metal or metalloid to those atoms.", "Electrons between the atoms, as in an electride, count as an atom's unless the density has a maximum there.", "The values leave out spin–orbit coupling."], "caution": "The crystal's structure or ground state is in some doubt; see the notes after the results.", "structure": {"cell": {"a": 3.507, "c": 8.98}, "sites": [["Hf", "2a", 0, 0, 0], ["Ag", "4e", 0, 0, 0.3287]], "relaxed_in": "r²SCAN", "starting_structure": "a calculated one from the Alexandria database"}, "values": {"mean_charges_e": {"Hf": 1.51, "Ag": -0.76}, "mean_basin_volumes_Å3": {"Hf": 15.3, "Ag": 20.0}}, "ground_state": {"method": "r²SCAN", "program": "our DFT code", "energy_above_hull_meV_per_atom": 87, "magnetic_order": "ferromagnetic", "kind_of_order_is_decided_in_this_method": false}, "notes_on_the_results": {"notes": ["The remaining notes are on the crystal's structure and ground state.", "The magnetic order is undecided, since the lowest states are too close to rank with confidence. DFT often gives a metal weak moments that the real one lacks, so this one's may not be real."]}, "run_times": {"this_property": ["Our DFT code, r²SCAN single point with Bader charges (3 atoms, 4,000 k-points, spin-polarised): 1.9 min on 4 vCPUs (Intel Xeon)."]}}